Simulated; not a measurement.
{"formula": "Rb2LiDyBr6", "space_group": "Fm-3m", "property": "effective masses", "method": {"name": "r²SCAN+rVV10 without spin–orbit coupling or phonons, as the bare bands' conductivity masses, averaged over each edge's carriers at 300 K", "program": "Our DFT code and BoltzTraP2 26.3.1", "known_error": "We have no test with 4f electrons in the core, and in our tests against HSE06 with spin–orbit coupling, r²SCAN's mean masses were 8% off for the electrons of 12 semiconductors and 13% off for the holes of nine, which were mostly too light."}, "notes": ["The distance to the next band is the least at one k-point, among the states within 0.1 eV of the edge.", "Real 4f levels, which are left out, can lie within the gap, and then take the place of a band edge.", "Spin–orbit coupling splits a degenerate valence top, and in our tests on nine cubic crystals made the holes' density-of-states mass 1.8 times lighter.", "The remaining notes are on the crystal's structure and ground state.", "Dy is calculated as trivalent, with its 4f electrons held in the core, so their moment and levels are left out. Its PAW file is pslibrary's, regenerated with an added f projector that was set by agreement with VASP.", "The gap in r²SCAN+rVV10 is usually too narrow, but the 4f levels that are left out, above all Pr's and Tb's, can really lie inside a wide gap, and make the real one narrower still."], "values": {"electron_mass_mₑ": 1.5, "electron_density_of_states_mass_mₑ": 3.5, "effective_density_of_conduction_states_at_300_K_per_cm3": 1.6e+20, "conduction_bottom_at": "Γ", "distance_to_the_next_conduction_band_eV": 0.0, "hole_mass_mₑ": 1.5, "hole_density_of_states_mass_mₑ": 6.3, "effective_density_of_valence_states_at_300_K_per_cm3": 4e+20, "valence_top_at": "Γ", "distance_to_the_next_valence_band_eV": 0.0}, "structure": {"cell": {"a": 10.848}, "sites": [["Rb", "8c", 0.25, 0.25, 0.25], ["Li", "4a", 0, 0, 0], ["Dy", "4b", 0.5, 0.5, 0.5], ["Br", "24e", 0.246, 0, 0]], "relaxed_in": "r²SCAN+rVV10", "starting_structure": "a calculated one from the Materials Project"}, "ground_state": {"method": "r²SCAN+rVV10", "program": "our DFT code", "energy_above_hull_meV_per_atom": 11, "magnetic_order_without_4f_moments": "none"}, "notes_on_the_results": {"notes": ["Three bands meet at the conduction bottom.", "Three bands meet at the valence top."]}, "run_times": {"this_property": ["Our DFT code, r²SCAN+rVV10 single point with band energies, 3 runs (10 atoms, 3×3×3 k-mesh): from 7 s (bands at 1 k-point) to 9 s (bands at 17 k-points) on 4 vCPUs (AMD EPYC), summing to 25 s.", "Our DFT code, r²SCAN+rVV10 single point with band energies, 4 runs (10 atoms, 3×3×3 k-mesh): from 7 s (bands at 76 k-points) to 16 s (bands at 320 k-points) on 16 vCPUs (AMD EPYC), summing to 47 s.", "BoltzTraP2, band interpolation and Boltzmann transport (10 atoms, 10 bands, 259 irreducible k-points): 9 s on 4 vCPUs (AMD EPYC).", "Together these used 15 vCPU-minutes."]}}